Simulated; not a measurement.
{"formula": "ZnAu2(CN)8·8H2O", "space_group": "P-1", "property": "band gap", "method": {"name": "HSE06, without phonons or spin–orbit coupling, but for the values that name the coupling", "program": "dft"}, "notes": ["The change that spin–orbit coupling makes to the gap is from HSE06 made self-consistent with it.", "Coordinates of k are in the reciprocal axes of the conventional cell."], "structure": {"cell": {"a": 6.369, "b": 8.289, "c": 10.159, "alpha": 93.61, "beta": 104.9, "gamma": 99.47}, "sites": [["Zn", "1a", 0, 0, 0], ["Au", "1f", 0.5, 0, 0.5], ["Au", "1g", 0, 0.5, 0.5], ["C", "2i", 0.01, 0.4241, 0.6832], ["C", "2i", 0.0967, 0.7309, 0.5893], ["C", "2i", 0.3233, 0.0063, 0.3081], ["C", "2i", 0.4531, 0.2246, 0.5519], ["O", "2i", 0.0151, 0.2547, 0.0304], ["O", "2i", 0.2613, 0.0285, 0.9123], ["O", "2i", 0.3974, 0.4476, 0.163], ["O", "2i", 0.4154, 0.7034, 0.0027], ["N", "2i", 0.0215, 0.3826, 0.7906], ["N", "2i", 0.1523, 0.8645, 0.642], ["N", "2i", 0.2242, 0.0099, 0.1966], ["N", "2i", 0.4291, 0.3553, 0.5834], ["H", "2i", 0.0195, 0.3016, 0.9439], ["H", "2i", 0.1461, 0.3202, 0.0986], ["H", "2i", 0.2307, -0.0051, 0.8148], ["H", "2i", 0.2672, 0.7299, 0.9752], ["H", "2i", 0.3834, 0.1248, 0.9384], ["H", "2i", 0.4051, 0.6181, 0.0651], ["H", "2i", 0.4702, 0.4932, 0.2576], ["H", "2i", 0.4975, 0.3906, 0.1259]], "relaxed_in": "r²SCAN+rVV10", "starting_structure": "a measured one from the Crystallography Open Database"}, "values": {"band_gap_eV": 5.55, "gap_type": "indirect, but nearly direct", "valence_top_at": "zone-boundary point k = (−0.5, 0.5, 0.5)", "conduction_bottom_at": "zone-boundary point k = (0.5, 0, 0)", "least_direct_gap_eV": 5.56, "least_direct_gap_at": "zone-boundary point k = (0.5, 0, −0.5)", "band_gap_with_spin_orbit_eV": 5.56, "least_direct_gap_with_spin_orbit_eV": 5.57}, "ground_state": {"method": "r²SCAN+rVV10", "program": "dft", "energy_above_hull_meV_per_atom": 298, "band_gap_eV": 3.97, "band_gap_with_spin_orbit_eV": 3.98, "magnetic_order": "none"}, "notes_on_the_results": {"notes": ["The remaining notes are on the crystal's structure and ground state.", "Its volume ends 6% smaller than in the measured structure from which it began. The calculation leaves out thermal and zero-point expansion."], "on_the_method": {"known_error": "In our tests on crystals other than halides to which it gave 4 to 6 eV, HSE06 missed 14 measured band gaps by 0.4 eV on average, nearly always too narrow, and 28 edges of absorption by as much, either way."}}, "run_times": {"this_property": ["HSE06 single point with band energies, 2 runs (43 atoms, 12 k-points): 32 s (bands at 3 k-points) and 35 s (bands at 6 k-points) on 16 vCPUs (AMD EPYC).", "HSE06+SOC single point with band energies (43 atoms, 12 k-points, bands at 3 k-points): 2.5 min on 32 vCPUs (AMD EPYC).", "Together these used 98 vCPU-minutes."]}}